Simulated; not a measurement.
{"formula": "Sr3YAg4", "space_group": "P4/mmm", "property": "electric field gradients and quadrupole couplings", "method": {"name": "r²SCAN", "program": "dft", "known_error": "In our tests on 74 crystals, 83 quadrupole couplings of various elements lay typically 10% from the measured ones, and within 25% four times in five, though small ones can be far off."}, "notes": ["The gradients are for atoms at rest. Vzz is the tensor's principal value of largest size. A coupling is the size of eQVzz/h, for the isotope's tabulated quadrupole moment Q (Stone, IAEA, INDC(NDS)-0833, 2021). A site's number counts its element's sites in the structure's order."], "caution": "Some of these results are doubtful; see the notes after them.", "values": {"sites": {"Sr1": {"Vzz_1e21_V_per_m2": -1.24, "asymmetry": 0.0, "Vzz_axis": "along c", "isotope": "87Sr", "quadrupole_coupling_size_MHz": 9.14, "highest_NQR_line_MHz": 1.52}, "Sr2": {"Vzz_1e21_V_per_m2": -2.19, "asymmetry": 0.0, "Vzz_axis": "along c (towards a neighbouring Y)", "isotope": "87Sr", "quadrupole_coupling_size_MHz": 16.2, "highest_NQR_line_MHz": 2.69}, "Y": {"Vzz_1e21_V_per_m2": 4.34, "asymmetry": 0.0}, "Ag1": {"Vzz_1e21_V_per_m2": null}, "Ag2": {"Vzz_1e21_V_per_m2": -2.24, "asymmetry": 0.0}}}, "structure": {"cell": {"a": 3.809, "c": 15.452}, "sites": [["Sr", "1a", 0, 0, 0], ["Sr", "2g", 0, 0, 0.2576], ["Y", "1b", 0, 0, 0.5], ["Ag", "2h", 0.5, 0.5, 0.1275], ["Ag", "2h", 0.5, 0.5, 0.3999]], "relaxed_in": "r²SCAN", "starting_structure": "a calculated one from the Alexandria database"}, "ground_state": {"method": "r²SCAN", "program": "dft", "energy_above_hull_meV_per_atom": 56, "magnetic_order": "none"}, "notes_on_the_results": {"notes": ["In 10²¹ V/m², Vzz comes out as +0.88 (asymmetry 0.00) at Ag1. That isn't given as a value, since it changes much with the k-points.", "At Sr1, a coarser mesh of k-points changes the gradient by 8%.", "At Y and Ag2, a coarser mesh of k-points may change the gradient by up to a quarter, or by 0.04 × 10²¹ V/m² where it is small."]}, "run_times": {"this_property": ["r²SCAN single point with electric field gradients (8 atoms, 1,800 k-points): 12 s on 16 vCPUs (AMD EPYC).", "r²SCAN single point with electric field gradients (8 atoms, 864 k-points): 23 s on 4 vCPUs (AMD EPYC).", "Together these used 4.7 vCPU-minutes."]}}